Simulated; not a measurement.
{"formula": "Zr9Pt11", "space_group": "I4/m", "property": "relaxed structure and formation energy", "method": {"name": "r²SCAN", "program": "our DFT code", "known_error": "On alloys and other crystals with few anions or none in our tests, it missed measured formation enthalpies by 0.05 eV per atom and volumes by 1.5% on average. Its competing phases and elements may have used any of our builds. Put on one zero, their energies agreed within 0.13 meV per atom in nine of ten, but about one magnetic run in fifty ended in another state."}, "notes": ["A learned potential took the relaxation's first steps, and DFT finished it. No distortion of lower symmetry was looked for, except any that an order of spins or orbitals brings, so the crystal may be unstable against one.", "The values with spin–orbit coupling rest on a further run, with no atom moved. All the others leave it out. In our tests on six compounds, our DFT code and VASP differed by 0.01 eV per atom on average in the coupling's effect on the formation energy.", "The hull is built from a list of measured and predicted phases of these elements, in the same method. Most of those were relaxed by a learned potential and then loosely by DFT, which in a few left the potential's cell as it was.", "In our tests the cohesive energies of 22 transition metals missed by 0.4 eV per atom on average, and a compound carries its elements' errors in proportion.", "The states at the Fermi level are averaged over about 0.1 eV.", "A label such as Zr1 counts that element's sites, in the structure's order.", "The formation energy is relative to ω-Zr (lower in r²SCAN than its usual form) and fcc Pt.", "Our list of phases has no other structure of this formula, so none was compared."], "caution": "Some of these results are doubtful; see the notes after them.", "structure": {"cell": {"a": 10.432, "c": 6.812}, "sites": [["Zr", "2a", 0, 0, 0], ["Zr", "8h", 0.0951, 0.3076, 0], ["Zr", "8h", 0.2492, 0.5819, 0], ["Pt", "2b", 0, 0, 0.5], ["Pt", "4d", 0, 0.5, 0.25], ["Pt", "16i", 0.115, 0.7708, 0.2086]], "relaxed_in": "r²SCAN", "before_relaxation": {"source": "a calculated one from the Materials Project", "space_group": "I4/m", "cell": {"a": 10.495, "c": 6.86}, "sites": [["Zr", "2a", 0, 0, 0], ["Zr", "8h", 0.0954, 0.3073, 0], ["Zr", "8h", 0.2468, 0.5821, 0], ["Pt", "2b", 0, 0, 0.5], ["Pt", "4d", 0, 0.5, 0.25], ["Pt", "16i", 0.1144, 0.7726, 0.2096]]}}, "values": {"formation_energy_eV_per_atom": -1.098, "energy_above_hull_meV_per_atom": 98, "cohesive_energy_eV_per_atom": 6.78, "band_gap_eV": 0.0, "states_at_fermi_level_per_eV_per_atom": 0.57, "unenhanced_sommerfeld_coefficient_mJ_per_K2_per_mol_of_atoms": 1.34, "density_g_per_cm3": 13.29, "volume_Å3_per_atom": 18.54, "magnetic_order": "none", "formation_energy_with_spin_orbit_eV_per_atom": -1.08, "band_gap_with_spin_orbit_eV": 0.0, "states_at_fermi_level_with_spin_orbit_per_eV_per_atom": 0.57, "dimensions_of_bonding": 3, "is_polar": false, "nearest_neighbours_Å": {"Zr–Pt": 2.74}, "neighbours": {"Zr1": "10 Pt (8 at 3.03 and 2 at 3.41 Å) and 4 Zr at 3.36 Å", "Zr2": "8 Pt at 2.74 to 2.83 Å and 5 Zr at 3.28 to 3.46 Å", "Zr3": "9 Pt at 2.75 to 3.22 Å and 4 Zr (1 at 3.28, 1 at 3.42 and 2 at 3.46 Å)", "Pt1": "6 Zr (4 at 2.75 and 2 at 3.41 Å) and 8 Pt at 3.33 Å", "Pt2": "8 Zr (4 at 2.81 and 4 at 3.22 Å) and 6 Pt (4 at 3.08 and 2 at 3.41 Å)", "Pt3": "7 Zr at 2.74 to 3.03 Å and 4 Pt at 2.84 to 3.33 Å"}, "lowest_mixture_of_other_formulas": [{"formula": "Zr7Pt10", "space_group": "Cmce", "share_of_atoms": 0.567, "formation_energy_eV_per_atom": -1.187, "structure_is_from": "the Materials Project"}, {"formula": "ZrPt", "space_group": "Cmcm", "share_of_atoms": 0.433, "formation_energy_eV_per_atom": -1.207, "structure_is_from": "the Materials Project"}], "energy_above_that_mixture_meV_per_atom": 98}, "measured": ["Measured: volume 18.26 Å³/atom (diffraction)."], "notes_on_the_results": {"notes": ["In a separate calculation of its elastic constants at 0 K, a strain lowered the structure's energy, so it came out mechanically unstable. These values are for it undistorted.", "The relaxed crystal is itself among the listed phases, one from the Materials Project, and the Materials Project or the COD lists a sample in its space group.", "No lower state came from starting with parallel spins."]}, "run_times": {"relaxation_and_ground_state": ["Our DFT code, r²SCAN single point, 2 runs (20 atoms): 28 s (96 k-points, light settings) and 35 s (32 k-points, spin-polarised) on 4 vCPUs (AMD EPYC).", "Our DFT code, r²SCAN single point, 3 runs (20 atoms): from 12 s (96 k-points, spin-polarised, light settings) to 17 s (256 k-points) on 16 vCPUs (AMD EPYC), summing to 42 s.", "Our DFT code, r²SCAN relaxation (20 atoms, 108 k-points, 5 steps): 19 s on 16 vCPUs (AMD EPYC).", "Our DFT code, r²SCAN single point with band energies (20 atoms, 160 k-points, bands at 107 k-points): 28 s on 16 vCPUs (AMD EPYC).", "Our DFT code, r²SCAN single point with density of states (20 atoms, 81 k-points, 648-point k-mesh for the density of states): 19 s on 16 vCPUs (AMD EPYC).", "Our DFT code, r²SCAN+SOC single point with density of states (20 atoms, 81 k-points, 648-point k-mesh for the density of states): 92 s on 16 vCPUs (AMD EPYC).", "Together these used 58 vCPU-minutes."]}}